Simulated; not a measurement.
{"formula": "Y3Fe", "space_group": "Cmcm", "property": "magnetocrystalline anisotropy and orbital moments", "method": {"name": "r²SCAN with spin–orbit coupling, in the projected form, by second variation, summed by tetrahedra", "program": "dft", "known_error": "On 20 ferromagnetic metals in our tests, given their measured structures and orders, it had the measured easy direction for 16 and the anisotropy constant within a factor of two for 10, but another order can reverse its sign. r²SCAN has no unique form for spins that can tilt. On 60 random magnets with small cells, in the DFT code but with smearing, older PAW data and coarser k-meshes, the spin–orbit part in its multicollinear form, which we trust less, differed from the projected form's by a median of 21%, and had the other sign for 6. In the projected form, second variation came within 10% of self-consistent runs for 56 of the 58 of those that had both."}, "notes": ["The anisotropy is for 0 K, and includes the dipolar energy. We haven't tested the orbital moments against measurements.", "An element's sites are numbered as they come in the structure.", "The remaining notes are on the crystal's structure and ground state.", "r²SCAN puts the magnetic metals Cr, Fe and Co too low in energy beside many of their compounds, so one that has been made can seem unstable, most of all where that element is among its competing phases.", "r²SCAN can give a metal moments that are too large, or that the real one lacks, and can choose the wrong order."], "structure": {"cell": {"a": 3.831, "b": 12.4, "c": 9.181}, "sites": [["Y", "4c", 0, 0.0696, 0.25], ["Y", "8f", 0, 0.3567, 0.0621], ["Fe", "4c", 0, 0.7415, 0.25]], "relaxed_in": "r²SCAN", "starting_structure": "a calculated one from the Alexandria database"}, "values": {"anisotropy_constant_MJ_per_m3": 0.18, "anisotropy_energy_meV_per_magnetic_atom": 0.12, "easy_axis": "c", "hard_axis": "a", "direction_is_clear_of_the_k_point_error": true, "orbital_moments_μB": {"spins along c": {"Y1": -0.017, "Y2": -0.007, "Fe": 0.052}, "spins along b": {"Y1": -0.012, "Y2": -0.002, "Fe": 0.051}}}, "ground_state": {"method": "r²SCAN", "program": "dft", "energy_above_hull_meV_per_atom": 103, "magnetic_order": "antiferromagnetic"}, "notes_on_the_results": {"notes": ["In the calculated order, spins are parallel out to 3.83 Å, and opposed in all of the Fe–Fe pairs at 4.98 Å and in none at 6.49 Å. The real crystal's pattern can be another.", "Spin–orbit coupling is added to the collinear state by second variation. In r²SCAN the spin moments within atomic spheres are Y1 ±0.36, Y2 ±0.10, Fe ±2.45 μB. The magnetic atoms are taken to be those of Fe.", "The easiest direction is c. Spins along b cost 0.123 meV per magnetic atom more, and along a, the hardest, 0.163. The barrier between the first two is K = 0.180 MJ/m³, to within about 0.005 from the k-points and how they are summed.", "In meV per magnetic atom, the energy along b less that along c is made of +0.117 from spin–orbit coupling in second variation with smearing, −0.003 from removing the smearing and +0.009 from the dipolar fields between the atoms (without a sample's shape). Half the change in each element's spin–orbit energy is Y −0.077, Fe +0.195. That splits what two elements cause together equally between them, and would add up to the first part if second order were exact.", "Orbital moments are means over a site's atoms, projected on orthogonalised (Löwdin) atomic orbitals, in second variation, and positive where parallel to the atom's spin.", "The dipolar part is summed over the spin density of the run without spin–orbit coupling. It leaves out each atom's field on itself, taking an atom to be all the points that lie nearest to it. With touching spheres as the atoms, it would be +0.004 meV per magnetic atom, in place of +0.009.", "In its projected form, r²SCAN sees the spin density only along the direction that is being tested, so a tilt of the spins away from that direction has no exchange field.", "The finest k-mesh has 1,536 points. The directions' energies are summed on it by tetrahedra, which have no smearing but converge more slowly with the k-mesh. The density, the spin and orbital moments and the elements' shares have a Gaussian smearing of 0.1 eV. The PAW data and the cutoff, of 561 eV, are the defaults of the DFT code."]}, "run_times": {"this_property": ["r²SCAN single point (8 atoms, 192 k-points, spin-polarised): 62 s on 4 vCPUs (Intel Xeon).", "NumPy and SciPy, dipolar sum over the spin density: 6 s on 4 vCPUs (Intel Xeon).", "r²SCAN single point with force-theorem magnetic anisotropy, continued from the converged state, 2 runs (8 atoms, 192 k-points, spin-polarised): 96 s and 5.7 min (1,536-point k-mesh for the non-self-consistent bands) on 4 vCPUs (Intel Xeon).", "Together these used 34 vCPU-minutes."]}}